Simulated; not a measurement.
{"formula": "Li7Fe5O12", "space_group": "C2", "property": "magnetic ground state among collinear orders", "method": {"name": "r²SCAN+U (U = 2.5 eV on Fe)", "program": "dft", "known_error": "On oxides and halides with a U in our tests, it told rightly whether a magnet has a net moment or is an antiferromagnet in 158 of 184, missed measured ordered moments by 0.3 μB on average, and gave an order to 10 of 11 that really have none. Its competing phases and elements may have used any of our builds. Put on one zero, their energies agreed within 0.13 meV per atom in nine of ten, but about one magnetic run in fifty ended in another state."}, "notes": ["The moments are spins alone, and a site's is that within a sphere whose radius is about 0.4 of its atom's shortest bond.", "A label such as Fe1 counts that element's sites, in the structure's order.", "In our tests on oxides, the gap in r²SCAN with a U missed measured ones by 0.5 eV on average, and was about as often too wide as too narrow."], "caution": "Some of these results are doubtful; see the notes after them.", "values": {"magnetic_order": "antiferromagnetic", "kind_of_order_is_decided_in_this_method": false, "net_moment_μB_per_formula_unit": 0.0, "site_moments_μB": {"Fe1": [2.98, -2.98], "Fe2": [3.96, -3.96], "Fe3": [3.94, -3.94], "Fe4": [3.89, -3.89], "O1": [0.29, -0.29], "O2": [0.12, -0.12], "O3": [0.04, -0.04], "O4": [0.09, -0.09], "O5": [0.08, -0.08], "O6": [0.11, -0.11]}, "list_of_orders": [{"order": "the ground state's order (spins opposed in all of the Fe1–Fe4 pairs at 2.90 Å, all of the Fe2–Fe3 pairs at 2.92 Å, none at 2.94 Å, none of the Fe3–Fe4 pairs at 2.98 Å, none of the Fe1–Fe4 pairs at 3.93 Å, all of the Fe2–Fe4 pairs at 4.05 Å and all of the Fe3–Fe4 pairs at 4.08 Å)", "energy_meV_per_magnetic_atom": -47}, {"order": "spins opposed in none of the Fe1–Fe4 pairs at 2.90 Å, none of the Fe2–Fe3 pairs at 2.92 Å, none at 2.94 Å, all of the Fe3–Fe4 pairs at 2.98 Å, none of the Fe1–Fe4 pairs at 3.93 Å, all of the Fe2–Fe4 pairs at 4.05 Å and all of the Fe3–Fe4 pairs at 4.08 Å", "energy_meV_per_magnetic_atom": -45}, {"order": "spins opposed in all of the Fe1–Fe4 pairs at 2.90 Å, none of the Fe2–Fe3 pairs at 2.92 Å, all at 2.94 Å, all of the Fe3–Fe4 pairs at 2.98 Å, none of the Fe1–Fe4 pairs at 3.93 Å, all of the Fe2–Fe4 pairs at 4.05 Å and none of the Fe3–Fe4 pairs at 4.08 Å", "energy_meV_per_magnetic_atom": -19.2}, {"order": "spins opposed in none of the Fe1–Fe4 pairs at 2.90 Å, all of the Fe2–Fe3 pairs at 2.92 Å, none at 2.94 Å, none of the Fe3–Fe4 pairs at 2.98 Å, all of the Fe1–Fe4 pairs at 3.93 Å, all of the Fe2–Fe4 pairs at 4.05 Å and all of the Fe3–Fe4 pairs at 4.08 Å", "energy_meV_per_magnetic_atom": -3.7}, {"order": "parallel spins", "energy_meV_per_magnetic_atom": 0}]}, "structure": {"cell": {"a": 5.165, "b": 8.584, "c": 9.481, "beta": 98.09}, "sites": [["Li", "2a", 0, 0, 0], ["Li", "2a", 0, 0.3263, 0], ["Li", "2b", 0, 0.4939, 0.5], ["Li", "4c", 0.2405, 0.6594, 0.7512], ["Li", "4c", 0.2408, 0.8339, 0.2411], ["Fe", "2a", 0, 0.6708, 0], ["Fe", "2b", 0, 0.1661, 0.5], ["Fe", "2b", 0, 0.822, 0.5], ["Fe", "4c", 0.2449, 0.4923, 0.2441], ["O", "4c", 0.0961, 0.9946, 0.3685], ["O", "4c", 0.098, 0.5113, 0.8764], ["O", "4c", 0.121, 0.8262, 0.8806], ["O", "4c", 0.1414, 0.3273, 0.3776], ["O", "4c", 0.1443, 0.6601, 0.3817], ["O", "4c", 0.1716, 0.1619, 0.8881]], "relaxed_in": "r²SCAN+U (U = 2.5 eV on Fe)", "starting_structure": "a calculated one from the Materials Project"}, "ground_state": {"method": "r²SCAN+U", "program": "dft", "energy_above_hull_meV_per_atom": 16}, "notes_on_the_results": {"notes": ["By their coarse meshes of k-points, the list's energies can be several meV off.", "The magnetic order is undecided, since the lowest states are too close to rank with confidence. One of them has a net moment of 3.0 μB per formula unit, and the values are for another. Spins are opposed in all of the Fe2–Fe3 pairs at 2.91 Å and in all of the Fe1–Fe4 pairs at 2.91 Å. The pairs that O bridges at over 140° are Fe–O–Fe at 3.95 Å (179°), all parallel; and Fe–O–Fe at 4.02 Å (174°) and 4.04 Å (172°), all opposed.", "This is the lowest state found from 21 collinear starts. The list's distances and energies, per Fe, are from rougher runs with fewer k-points, on the structure relaxed from parallel spins. With the two compared states relaxed and with the full k-points, this state lies 53 meV per Fe below parallel spins. The list leaves out further states, from −15.9 up."]}}